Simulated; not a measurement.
{"formula": "Sr2Ga2S5", "space_group": "Pbca", "property": "lattice thermal conductivity", "of": {"temperature_K": 300}, "method": {"name": "the phonons' Boltzmann equation with three-phonon, four-phonon and isotope scattering, and wave-like tunnelling between branches, on forces from r²SCAN", "program": "The DFT code, phono3py 4.13 and FourPhonon 1.3, with our own scripts for the force constants", "known_error": "In our test of r²SCAN near 300 K on 44 crystals that are bonded in three dimensions, it lay typically 13% above single crystals' measured values and 50% above polycrystals', and one in ten was off by a factor of 2."}, "notes": ["The conductivity is a mean over directions, for the perfect lattice as it is at 0 K, whether or not that survives to this temperature.", "The force constants were fitted to the forces in 36 randomly displaced supercells, with Born charges found by perturbation theory with r²SCAN.", "The strongest bonds set the cubic forces' share, which says little of a loosely held atom.", "The carriers' medians are weighted by the heat that each mode carries, and that of the free path needn't be the product of the other two. These medians follow whichever modes still carry the heat, so more scattering can raise them.", "Branches are counted from the lowest at each wavevector.", "The phonons' mesh has 45 wavevectors, and a listed mode's share of the heat is that of all its equivalent wavevectors together. The modes nearest Γ also stand for the longer waves that the mesh misses, so their shares, and those of the lowest frequencies, depend on the mesh.", "Tunnelling between branches is in the conductivity, and is left out of the shares of the heat and of the medians.", "An element's sites are numbered in the order in which the structure lists them.", "Wavevectors q are in the reciprocal axes of the conventional cell.", "The remaining notes are on the crystal's structure and ground state.", "The gap in r²SCAN is typically 20 to 30% too narrow, by our tests."], "structure": {"cell": {"a": 11.202, "b": 12.569, "c": 12.065}, "sites": [["Sr", "8c", -0.0005, 0.1972, 0.0236], ["Sr", "8c", 0.2478, 0.191, 0.7455], ["Ga", "8c", 0.06, 0.5485, 0.2039], ["Ga", "8c", 0.2245, 0.0273, 0.4633], ["S", "8c", 0.0067, 0.7181, 0.2235], ["S", "8c", 0.0709, 0.5635, 0.8834], ["S", "8c", 0.0964, 0.0243, 0.8788], ["S", "8c", 0.2355, 0.2045, 0.4851], ["S", "8c", 0.2484, 0.0396, 0.1375]], "relaxed_in": "r²SCAN", "starting_structure": "a measured one from the Crystallography Open Database"}, "values": {"conductivity_W_per_m_K": 1.5, "conductivity_by_axis_W_per_m_K": {"a": 1.7, "b": 1.3, "c": 1.7}, "isotopically_pure_conductivity_W_per_m_K": 1.6, "conductivity_in_100_nm_grains_W_per_m_K": 1.1, "conductivity_by_axis_within_one_100_nm_grain_W_per_m_K": {"a": 1.1, "b": 0.96, "c": 1.2}, "frequency_below_which_heat_is_carried_in_100_nm_grains_cm-1": {"50%": 37, "90%": 97}, "percent_of_heat_by_the_lowest_three_branches_in_100_nm_grains": 61, "lattice_thermal_diffusivity_mm2_per_s": 0.96, "isochoric_heat_capacity_MJ_per_m3_K": 1.6, "heat_carriers": {"median_free_path_nm": 37, "median_speed_km_per_s": 2.4, "median_lifetime_ps": 13, "percent_of_heat_capacity_that_carries_half_the_heat": 0.34}, "frequency_below_which_heat_is_carried_cm-1": {"50%": 34, "90%": 70}, "percent_of_heat_by_frequency_cm-1": {"0 to 20": 14, "20 to 40": 55, "40 to 60": 19, "60 to 80": 3, "80 to 100": 3, "100 to 120": 2, "over 120": 4}, "percent_of_heat_by_branch": {"1": 23, "2": 38, "3": 11, "4": 5, "5": 6, "6": 3, "7 to 216": 14}, "modes_that_carry_the_most_heat": [{"branch": 2, "at": "q = (1/5, 0, 0)", "equivalent_wavevectors": 2, "frequency_cm-1": 18, "speed_km_per_s": 3.0, "lifetime_ps": 120, "percent_of_heat": 10.8}, {"branch": 2, "at": "q = (0, 0, 1/3)", "equivalent_wavevectors": 2, "frequency_cm-1": 28, "speed_km_per_s": 2.9, "lifetime_ps": 54, "percent_of_heat": 9.0}, {"branch": 3, "at": "q = (1/5, 0, 0)", "equivalent_wavevectors": 2, "frequency_cm-1": 25, "speed_km_per_s": 4.0, "lifetime_ps": 31, "percent_of_heat": 5.1}, {"branch": 3, "at": "q = (0, 1/3, 0)", "equivalent_wavevectors": 2, "frequency_cm-1": 38, "speed_km_per_s": 4.0, "lifetime_ps": 14, "percent_of_heat": 4.3}, {"branch": 2, "at": "q = (0, 1/3, 1/3)", "equivalent_wavevectors": 4, "frequency_cm-1": 35, "speed_km_per_s": 2.6, "lifetime_ps": 19, "percent_of_heat": 3.7}, {"branch": 5, "at": "q = (1/5, 1/3, 0)", "equivalent_wavevectors": 4, "frequency_cm-1": 45, "speed_km_per_s": 3.6, "lifetime_ps": 9.5, "percent_of_heat": 3.6}, {"branch": 1, "at": "q = (1/5, 1/3, 1/3)", "equivalent_wavevectors": 8, "frequency_cm-1": 35, "speed_km_per_s": 2.4, "lifetime_ps": 11, "percent_of_heat": 3.4}, {"branch": 1, "at": "q = (1/5, 1/3, 0)", "equivalent_wavevectors": 4, "frequency_cm-1": 25, "speed_km_per_s": 2.2, "lifetime_ps": 23, "percent_of_heat": 3.4}], "heat_capacity_weighted_anharmonic_linewidth_percent_of_frequency": 2.2, "cubic_forces_at_classical_thermal_displacements_percent_of_harmonic": 18, "four_phonon_percent_of_heat_carrying_phonons_scattering": 6, "tunnelling_percent_of_conductivity": 19}, "ground_state": {"method": "r²SCAN", "program": "dft", "energy_above_hull_meV_per_atom": 7, "magnetic_order": "none"}, "notes_on_the_results": {"notes": ["The conductivity would be 5% higher without four-phonon scattering, and unchanged in the relaxation-time approximation.", "Our own correction for the longest sound waves, which phono3py's mesh samples poorly, gives 19% of the conductivity.", "The grains' walls are taken to scatter every phonon. The conductivity in grains includes 0.30 W/(m K) of tunnelling, which was calculated again with the walls' scattering added to the modes' widths. The values by axis within one grain include tunnelling.", "Tunnelling isn't calculated again for the mean values without four-phonon scattering and with one isotope of each element, but is held at 0.29 W/(m K).", "By the fitted force constants, the lowest optical mode at Γ is 52 cm⁻¹, with 73% of its kinetic energy on Sr (49% on Sr1 and 24% on Sr2), 17% on S and 10% on Ga; and the lowest mode of the waves that double the cell, at q = (0, 1/2, 0), is 31 cm⁻¹, moving the atoms mostly along a, with 40% of its kinetic energy on Sr (21% on Sr1 and 19% on Sr2), 32% on S and 28% on Ga (14% on Ga1 and 14% on Ga2). Under 40 cm⁻¹ the fit can be off by tens of cm⁻¹, and can hide a weak instability. A mode can be low because its atoms are heavy, so these shares needn't show which atom is held most loosely.", "A separate calculation of its harmonic spectrum, by frozen waves, found no imaginary mode at its own wavevectors."]}, "run_times": {"this_property": ["Drawing of randomly displaced supercells: 9 s on 4 vCPUs (AMD EPYC).", "r²SCAN single point, 21 runs: from 25 s (288 atoms, 1 k-point) to 3.8 min (360 atoms, 4 k-points) on 16 vCPUs, summing to 25 min.", "r²SCAN single point, 11 runs: from 4 s (288 atoms, 1 k-point) to 8 s (360 atoms, 4 k-points) on one H100 GPU, summing to 62 s.", "r²SCAN single point, 8 runs (216 atoms): from 64 s (1 k-point) to 6.1 min (2 k-points) on 4 vCPUs, summing to 24 min.", "r²SCAN DFPT permittivity and Born charges with their ground state (72 atoms, 8 k-points, further k-points of its own for the field's response): 2.4 min on 16 vCPUs (AMD EPYC).", "phono3py and FourPhonon, phonon Boltzmann transport with three-phonon scattering and randomly sampled four-phonon processes, after a fit of force constants to given forces (72 atoms, 45 three-phonon q-points): 14 min on 16 vCPUs (Intel Xeon).", "Together these used 13 vCPU-hours and 62 s of an H100."]}}